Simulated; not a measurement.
{"formula": "Sc3GaO6", "space_group": "Cmc2_1", "property": "lattice thermal conductivity", "of": {"temperature_K": 300}, "method": {"name": "the phonons' Boltzmann equation with three-phonon, four-phonon and isotope scattering, and wave-like tunnelling between branches, on forces from r²SCAN", "program": "The DFT code, phono3py 4.13 and FourPhonon 1.3, with our own scripts for the force constants", "known_error": "In our test of r²SCAN near 300 K on 44 crystals that are bonded in three dimensions, it lay typically 13% above single crystals' measured values and 50% above polycrystals', and one in ten was off by a factor of 2."}, "notes": ["The crystal is taken as perfectly ordered, and any mixing of its elements on one kind of site, as in a solid solution, would usually lower the conductivity, and greatly if their masses differ widely.", "The conductivity is a mean over directions, for the perfect lattice as it is at 0 K, whether or not that survives to this temperature.", "The force constants were fitted to the forces in 70 randomly displaced supercells, with Born charges found by perturbation theory with r²SCAN.", "The strongest bonds set the cubic forces' share, which says little of a loosely held atom.", "The carriers' medians are weighted by the heat that each mode carries, and that of the free path needn't be the product of the other two. These medians follow whichever modes still carry the heat, so more scattering can raise them.", "Branches are counted from the lowest at each wavevector.", "The phonons' mesh has 270 wavevectors, and a listed mode's share of the heat is that of all its equivalent wavevectors together. The modes nearest Γ also stand for the longer waves that the mesh misses, so their shares, and those of the lowest frequencies, depend on the mesh.", "Tunnelling between branches is in the conductivity, and is left out of the shares of the heat and of the medians.", "An element's sites are numbered in the order in which the structure lists them.", "Wavevectors q are in the reciprocal axes of the conventional cell. After ≡ comes the shortest equivalent one.", "The remaining notes are on the crystal's structure and ground state.", "The gap in r²SCAN is typically 20 to 30% too narrow, by our tests."], "caution": "The crystal's structure or ground state is in some doubt; see the notes after the results.", "values": {"conductivity_W_per_m_K": 4.5, "conductivity_by_axis_W_per_m_K": {"a": 4.6, "b": 3.3, "c": 5.6}, "isotopically_pure_conductivity_W_per_m_K": 4.5, "conductivity_in_100_nm_grains_W_per_m_K": 3.5, "conductivity_by_axis_within_one_100_nm_grain_W_per_m_K": {"a": 3.7, "b": 2.7, "c": 4.1}, "frequency_below_which_heat_is_carried_in_100_nm_grains_cm-1": {"50%": 91, "90%": 278}, "percent_of_heat_by_the_lowest_three_branches_in_100_nm_grains": 66, "lattice_thermal_diffusivity_mm2_per_s": 1.6, "isochoric_heat_capacity_MJ_per_m3_K": 2.82, "heat_carriers": {"median_free_path_nm": 21, "median_speed_km_per_s": 3.9, "median_lifetime_ps": 4.2, "percent_of_heat_capacity_that_carries_half_the_heat": 0.62}, "frequency_below_which_heat_is_carried_cm-1": {"50%": 84, "90%": 231}, "percent_of_heat_by_frequency_cm-1": {"0 to 50": 11, "50 to 100": 55, "100 to 150": 14, "150 to 200": 7, "200 to 250": 4, "250 to 300": 3, "300 to 350": 1, "350 to 400": 1, "over 400": 4}, "percent_of_heat_by_branch": {"1": 17, "2": 35, "3": 23, "4": 3, "5": 3, "6": 2, "7 to 60": 18}, "modes_that_carry_the_most_heat": [{"branch": 3, "at": "q = (0, 0, 1/9)", "equivalent_wavevectors": 2, "frequency_cm-1": 68, "speed_km_per_s": 9.2, "lifetime_ps": 16, "percent_of_heat": 7.1}, {"branch": 2, "at": "q = (1/5, 0, 1/9)", "equivalent_wavevectors": 4, "frequency_cm-1": 57, "speed_km_per_s": 5.1, "lifetime_ps": 18, "percent_of_heat": 4.9}, {"branch": 3, "at": "q = (1/5, 0, 1/9)", "equivalent_wavevectors": 4, "frequency_cm-1": 86, "speed_km_per_s": 7.4, "lifetime_ps": 6.4, "percent_of_heat": 3.6}, {"branch": 3, "at": "q = (1/5, 0, 0)", "equivalent_wavevectors": 2, "frequency_cm-1": 69, "speed_km_per_s": 8.1, "lifetime_ps": 8.7, "percent_of_heat": 3.5}, {"branch": 2, "at": "q = (1/5, 1/3, 1/9)", "equivalent_wavevectors": 8, "frequency_cm-1": 70, "speed_km_per_s": 4.3, "lifetime_ps": 7.9, "percent_of_heat": 3.2}, {"branch": 2, "at": "q = (0, 1/3, 1/9)", "equivalent_wavevectors": 4, "frequency_cm-1": 65, "speed_km_per_s": 5.0, "lifetime_ps": 9.4, "percent_of_heat": 3.1}, {"branch": 2, "at": "q = (1/5, 1/3, 0)", "equivalent_wavevectors": 4, "frequency_cm-1": 64, "speed_km_per_s": 5.0, "lifetime_ps": 8.4, "percent_of_heat": 2.7}, {"branch": 2, "at": "q = (0, 0, 1/9)", "equivalent_wavevectors": 2, "frequency_cm-1": 27, "speed_km_per_s": 3.6, "lifetime_ps": 36, "percent_of_heat": 2.4}], "heat_capacity_weighted_anharmonic_linewidth_percent_of_frequency": 2.4, "cubic_forces_at_classical_thermal_displacements_percent_of_harmonic": 15, "four_phonon_percent_of_heat_carrying_phonons_scattering": 6, "tunnelling_percent_of_conductivity": 15}, "structure": {"cell": {"a": 8.285, "b": 10.42, "c": 5.117}, "sites": [["Sc", "4a", 0, 0.0995, 0], ["Sc", "8b", 0.1929, 0.3967, 0.0573], ["Ga", "4a", 0, 0.3038, 0.5798], ["O", "4a", 0, 0.2844, 0.227], ["O", "4a", 0, 0.4625, 0.7453], ["O", "8b", 0.1617, 0.0236, 0.2779], ["O", "8b", 0.1639, 0.2288, 0.7737]], "relaxed_in": "r²SCAN", "starting_structure": "a calculated one from the Alexandria database"}, "ground_state": {"method": "r²SCAN", "program": "dft", "energy_above_hull_meV_per_atom": 61, "magnetic_order": "none"}, "notes_on_the_results": {"notes": ["The conductivity would be 6% higher without four-phonon scattering, and 1% lower in the relaxation-time approximation.", "Our own correction for the longest sound waves, which phono3py's mesh samples poorly, gives 14% of the conductivity.", "The grains' walls are taken to scatter every phonon. The conductivity in grains includes 0.69 W/(m K) of tunnelling, which was calculated again with the walls' scattering added to the modes' widths. The values by axis within one grain include tunnelling.", "Tunnelling isn't calculated again for the mean values without four-phonon scattering and with one isotope of each element, but is held at 0.68 W/(m K).", "By the fitted force constants, the lowest optical mode at Γ is 108 cm⁻¹, with 56% of its kinetic energy on Ga, 27% on Sc (25% on Sc2) and 17% on O; and the lowest mode of the waves that double the cell, at the zone-boundary point q = (1, 0, 0) ≡ (0, 1, 0), is 48 cm⁻¹, moving the atoms mostly along a, with 36% of its kinetic energy on O (13% on O2 and 12% on O4), 33% on Ga and 31% on Sc (30% on Sc2). A mode can be low because its atoms are heavy, so these shares needn't show which atom is held most loosely.", "A separate calculation of its harmonic spectrum, by frozen waves, found no imaginary mode at its own wavevectors.", "The remaining notes are on the crystal's structure and ground state.", "Another structure of this formula, one from Alexandria in space group R-3, lies 50 meV per atom below the crystal."]}, "run_times": {"this_property": ["Drawing of randomly displaced supercells: 2 s on 4 vCPUs (AMD EPYC).", "r²SCAN single point, 68 runs: from 8 s (60 atoms, 2×2×2 k-mesh) to 25 s (100 atoms, 2×2×2 k-mesh) on 16 vCPUs, summing to 17 min.", "r²SCAN single point, 6 runs (60 atoms): from 10 s (4 k-points) to 15 s (6 k-points) on 4 vCPUs (AMD EPYC), summing to 73 s.", "r²SCAN DFPT permittivity and Born charges with their ground state (20 atoms, 48 k-points, further k-points of its own for the field's response): 12 s on 16 vCPUs (AMD EPYC).", "phono3py and FourPhonon, phonon Boltzmann transport with three-phonon scattering and randomly sampled four-phonon processes, after a fit of force constants to given forces (20 atoms, 270 three-phonon q-points): 6.2 min on 16 vCPUs (AMD EPYC).", "Together these used 6.4 vCPU-hours."]}}